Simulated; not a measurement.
{"formula": "Ba2Ni3F10", "space_group": "C2/m", "property": "lattice thermal conductivity", "of": {"temperature_K": 600}, "method": {"name": "the phonons' Boltzmann equation with three-phonon, four-phonon and isotope scattering but none by spins, and wave-like tunnelling between branches, on forces from r²SCAN+U", "program": "The DFT code, phono3py 4.13 and FourPhonon 1.3, with our own scripts for the force constants", "known_error": "In our tests near 300 K, some in PBEsol, crystals that were too anharmonic for this method or had imaginary modes came out at 0.3 to 4 times the measured value."}, "notes": ["The forces are those of the antiferromagnetic state that was calculated, at 0 K. Heat that the spins carry is left out, and so is their scattering of phonons. That scattering would lower the lattice's part, above all where the spins are disordered. In our test at 300 K, MnF₂, MnO and MnTe, and NiO and Fe₂O₃ with a U, came out at 0.7 to 1.4 times their measured conductivities, but Cr₂O₃ at 3.4 times.", "An element's sites are numbered in the order in which the structure lists them.", "Wavevectors q are in the reciprocal axes of the conventional cell.", "The remaining notes are on the crystal's structure and ground state.", "In our tests on five chlorides and bromides, the gap in r²SCAN with a U was up to 1.5 eV too narrow. We have tested no fluoride, whose gap may be several eV too narrow.", "r²SCAN+U can choose the wrong magnetic order, or give one to a crystal that really has none."], "caution": "Some of these results are doubtful; see the notes after them.", "values": {"conductivity_W_per_m_K": null}, "structure": {"cell": {"a": 18.574, "b": 5.948, "c": 7.811, "beta": 111.76}, "sites": [["Ba", "4i", 0.1146, 0, 0.7213], ["Ba", "4i", 0.2181, 0, 0.3145], ["Ni", "4g", 0, 0.2465, 0], ["Ni", "4i", 0.3225, 0, 0.9811], ["Ni", "4i", 0.4258, 0, 0.5398], ["F", "4e", 0.25, 0.25, 0], ["F", "4h", 0, 0.2729, 0.5], ["F", "4i", 0.0171, 0, 0.1839], ["F", "4i", 0.2631, 0, 0.7155], ["F", "4i", 0.3669, 0, 0.2565], ["F", "4i", 0.4798, 0, 0.8155], ["F", "8j", 0.1119, 0.2408, 0.0293], ["F", "8j", 0.1492, 0.2609, 0.4741]], "relaxed_in": "r²SCAN+U (U = 2.4 eV on Ni)", "starting_structure": "a measured one from the Crystallography Open Database"}, "ground_state": {"method": "r²SCAN+U", "program": "dft", "energy_above_hull_meV_per_atom": 0, "magnetic_order": "antiferromagnetic"}, "notes_on_the_results": {"notes": ["The conductivity isn't settled, since in displacements as large as thermal motion's at 600 K the cubic forces are 31.8% of the harmonic ones, and we trust force constants of the lattice at rest only up to 30%. The fitted force constants give no imaginary phonon.", "Its phonons' widths are on average 10.8% of their frequencies, where we trust this perturbation theory only up to 8%. Without four-phonon scattering, whose calculated rates are unsure once they are so high, the mean width would be 6.5%. The solution itself came to 1.01 W/(m K), as a mean over directions. That and the figures below may be far off, and count as no values. In our tests, crystals that were too anharmonic mostly came out at 0.4 to 0.9 times their measured conductivities, but CuI at 4 times. The force constants were fitted to the forces in 36 randomly displaced supercells, with Born charges found by perturbation theory with PBEsol+U, on the crystal as relaxed in that, with a U of 6.2 eV on Ni.", "By direction, the solution came to 1.06 W/(m K) along a, 1.05 along b and 0.91 along c.", "The heat capacity is 2.99 MJ/(m³ K). In displacements as large as classical thermal motion's, the cubic forces are 32% of the harmonic ones. The strongest bonds set that figure, which says little of a loosely held atom. Over all the modes, most of which carry little heat, the phonons' widths are on average 10.8% of their frequencies, and would be 6.5% without four-phonon scattering. Four-phonon collisions make 34% of the scattering of those that carry the heat.", "Half of the heat is carried by phonons below 41 cm⁻¹, and nine tenths below 262, in a spectrum that reaches 521. Half is carried by free paths of over 4.0 nm, in modes that hold 0.43% of the heat capacity. Half is carried by phonons that are faster than 2.2 km/s, and half by those that live longer than 1.6 ps. These medians follow whichever modes still carry the heat, so more scattering can raise them.", "By frequency, in steps of 50 cm⁻¹ from zero, the shares of the heat are 59, 15, 7, 5, 4, 3 and 3%, with 4% above 350. By branch, counted from the lowest at each wavevector, the first 6 carry 26, 23, 14, 3, 2 and 1%, and the other 84 together 30%.", "These are the 8 modes with the largest shares of the heat on this mesh of 210 wavevectors, each with its number of equivalent wavevectors, its frequency, speed and lifetime, and their joint share: branch 3 at q = (1/3, 0, 0), ×2, 33 cm⁻¹, 4.9 km/s, 8.4 ps, 7.4%; branch 2 at q = (1/3, 0, 0), ×2, 18 cm⁻¹, 2.8 km/s, 13 ps, 3.5%; branch 3 at q = (1/3, 0, −1/5), ×2, 41 cm⁻¹, 4.4 km/s, 3.2 ps, 3.2%; branch 1 at q = (1/3, 0, 0), ×2, 17 cm⁻¹, 2.6 km/s, 12 ps, 3.0%; branch 1 at q = (1/3, 0, −1/5), ×2, 22 cm⁻¹, 2.5 km/s, 9.3 ps, 2.9%; branch 1 at q = (0, 0, 1/5), ×2, 21 cm⁻¹, 2.4 km/s, 9.5 ps, 2.9%; branch 2 at q = (1/3, 1/7, −1/5), ×4, 34 cm⁻¹, 2.6 km/s, 4.4 ps, 2.5%; branch 2 at q = (0, 1/7, 0), ×2, 23 cm⁻¹, 2.8 km/s, 5.8 ps, 2.4%. The modes nearest Γ also stand for the longer waves that the mesh misses, so their shares, and those of the lowest frequencies, depend on the mesh. The four-phonon rates are sampled at random, so the lifetime and share of a mode that is scattered mostly that way can be far off.", "It would be 29% higher without four-phonon scattering, the same with one isotope of each element, and the same by relaxation times, which treat every collision as resisting the flow. Tunnelling between modes gives 63% of it, or 0.63 W/(m K), which is left out of the shares of the heat above. Our own correction for the longest sound waves, which phono3py's mesh samples poorly, gives 6% of the conductivity. In grains of 100 nm, whose walls scatter every phonon, it is 0.98 W/(m K), or 97% as much. That includes 0.63 W/(m K) of tunnelling, which was calculated again with the walls' scattering added to the modes' widths. Of the heat in those grains, tunnelling aside, half is carried below 45 cm⁻¹ and nine tenths below 280, and the lowest three branches carry 59%. With tunnelling, the conductivity within such a grain is 1.01 W/(m K) along a, 1.03 along b and 0.88 along c. Tunnelling isn't calculated again for the mean values without four-phonon scattering and with one isotope of each element, but is held at 0.63 W/(m K).", "By the fitted force constants, the lowest optical mode at Γ is 48 cm⁻¹, with 67% of its kinetic energy on F (25% on F4 and 14% on F5) and 32% on Ba (23% on Ba2); and the lowest mode of the waves that double the cell, at the zone-boundary point q = (1, 0, 0), is 33 cm⁻¹, with 64% of its kinetic energy on F (19% on F4 and 17% on F5) and 34% on Ba (27% on Ba2). Under 40 cm⁻¹ the fit can be off by tens of cm⁻¹, and can hide a weak instability. A mode can be low because its atoms are heavy, so these shares needn't show which atom is held most loosely.", "At 600 K its phonons are strongly damped. Heat then also shifts their frequencies, which is left out, and can change the value by a third or more.", "A separate calculation of its harmonic spectrum, by frozen waves, found no imaginary mode at its own wavevectors."]}, "run_times": {"this_property": ["Drawing of randomly displaced supercells: 6 s on 4 vCPUs (AMD EPYC).", "r²SCAN+U single point, 40 runs (spin-polarised): from 41 s (180 atoms, 1 k-point) to 4.6 min (300 atoms, 2 k-points) on 16 vCPUs (AMD EPYC), summing to 86 min.", "PBEsol+U single point, 2 runs (60 atoms, spin-polarised): 23 s (16 k-points) and 56 s (54 k-points) on 16 vCPUs (AMD EPYC).", "PBEsol+U relaxation (60 atoms, 16 k-points, spin-polarised, 5 steps): 50 s on 16 vCPUs (AMD EPYC).", "PBEsol+U single point with band energies, 2 runs (60 atoms, 54 k-points, spin-polarised): 88 s (bands at 19 k-points) and 1.9 min (bands at 38 k-points) on 16 vCPUs (AMD EPYC).", "PBEsol+U DFPT permittivity and Born charges with their ground state (60 atoms, 24 k-points, spin-polarised): 37 min on 32 vCPUs (AMD EPYC).", "phono3py and FourPhonon, phonon Boltzmann transport with three-phonon scattering and randomly sampled four-phonon processes, after a fit of force constants to given forces (30 atoms, 210 three-phonon q-points): 9.8 min on 16 vCPUs (Intel Xeon).", "Together these used 47 vCPU-hours."]}}